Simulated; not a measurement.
{"step": "CH3C* → CH2C* + H*", "face": "Co(0001)", "about": "Part of a network of reactions for the thermal atomic layer deposition of Co on itself. The slab was cut from the crystal at rev-vdW-DF2's lattice (a = 2.478, c = 4.003 Å), and is 6.0 Å thick, with its lowest 50% of atoms held. It's a magnet in rev-vdW-DF2, with up to 1.7 μB on an atom, and the learned potentials that proposed its structures take no spin. In rev-vdW-DF2's tests of this slab with Cl, CO and an adatom, a finer k-mesh than the energies' moved an energy of adsorption by up to 0.02 eV (1.2%), a wider cell (where the site was the same) by 0.01 eV (0.7%), and more held layers by 0.02 eV (0.9%), where the percentages are of those energies' mean size. r²SCAN+rVV10 makes the clean slab a stronger magnet than rev-vdW-DF2 does (1.80 μB an atom against 1.67), and can stand apart on it: counted from CH₄ and H₂, it puts a C atom 0.67 eV higher, against at most 0.13 on the pure metals without spin.", "method": "Plane-wave PAW DFT in our DFT code. rev-vdW-DF2 made the structures and vibrations, from starts that learned potentials proposed, and r²SCAN+rVV10, optB88-vdW and RPBE are single points on those structures. optB88-vdW is close kin to rev-vdW-DF2, so their agreement shows little, and RPBE has no dispersion, so it binds large fragments too weakly. A star marks what is adsorbed. Each fragment is alone in its cell on a clean face, where a film that grows is crowded and rough. Energies are electronic, with no zero-point energy unless they say so. The slab is Co64, with its lowest 32 atoms held, in a cell of 0.85 nm² by 22.5 Å, with a dipole correction. Its k-mesh is 2×2 shifted for structures and 3×3 shifted for energies, which are extrapolated from a Gaussian smearing of 0.2 eV. Each energy had a search for lower electronic states. rev-vdW-DF2's also tested for a magnet, and the other methods have spin only where it found one. Wavenumbers are with the slab held still, so by the reduced mass the stretch of a bond to one of its atoms is too low, by up to about half where that atom is much the lighter. Reactants and products are each at their lowest found, and apart, from runs that aren't among those timed here. Atoms count as bonded within 1.22 times the sum of their covalent radii plus 0.1 Å, and hollows of different stacking aren't told apart.", "search": "The learned potential PET-MAD began 18 scans and 40 guesses with the bonds half made, and refined the lowest, which it also tried at 24 other places. Another learned potential climbed from 32 copies of the lowest tops. DFT tried 2 of the lowest paths, and a lower one may exist. Moves between sites and conformers are taken to be faster than the step. One calculator jumped between all these structures, which is the likely cause of any warning on its trajectory's energy.", "known_errors": ["Against 15 barriers of small molecules on Ru, Rh, Ir and NiAl, derived from measurements (three are those of functionals that match molecular beams, one of them RPBE), the mean absolute error was 0.41 eV (46% of the mean size) in rev-vdW-DF2, 0.50 (55%) in r²SCAN+rVV10, 0.35 (39%) in optB88-vdW and 0.16 (18%) in RPBE. On average rev-vdW-DF2 put the 7 from the gas 0.56 eV (77%) too low, the 5 splittings on the surface 0.29 eV (31%) too low and the 3 recombinations 0.28 eV (22%) too high. In rev-vdW-DF2, 29 differences between them of over 0.2 eV (0.87 on average) were 58% off, and 86% had the right sign. So rev-vdW-DF2 missed our pass mark (0.2 eV and 25%, with differences under 50% off and 85% right in sign). RPBE met it. Trends between faces are barely tested. No measured case had a halogen, a precursor or a large ligand, or was on Mo or a silicide.", "A random 162 steps were searched again on PET-MAD alone, about three times as hard and from another seed. In rev-vdW-DF2 its top was over 0.1 eV lower (about 14% of a typical barrier) in 24, and that much higher in 11. Only 10 of the lower ones were converged saddles that lead to the products, and those were at most 0.5 eV lower.", "As a test of the program alone, VASP made r²SCAN+rVV10 single points on the same structures for 1099 steps of smaller fragments without spin. Its barriers differed from our DFT code's by a mean 0.004 eV (0.6% of their mean size), and by at most 0.03."], "outcome": "The top is a saddle that was converged on DFT's forces, with a negative curvature along its mode. DFT relaxations from its two sides gave the structures before and after it. Those could stop at 0.05 eV/Å, so either may be a shelf and no true minimum.", "top_above_the_reactants_eV": {"rev-vdW-DF2": 0.68, "r²SCAN+rVV10": 0.67, "optB88-vdW": 0.76, "RPBE": 0.89, "range": "0.22 eV, 29% of their mean size (0.09 eV without RPBE)"}, "reaction_energy_eV": {"rev-vdW-DF2": 0.16, "r²SCAN+rVV10": 0.04, "optB88-vdW": 0.21, "RPBE": 0.34, "range": "0.30 eV, 160% of their mean size (0.17 eV without RPBE)", "signs": "agree"}, "rates": {"about": "By transition-state theory, at kT/h over the highest in free energy of the top and the two sides, with no tunnelling, diffusion or count of equivalent paths. Where two fragments meet, a constant is per site, and is to be multiplied by both coverages. The adsorbate's atoms vibrate harmonically on a rigid slab, with imaginary modes and those under 50 cm⁻¹ raised to that, which understates the entropy of what is loosely bound.", "°C": [200, 300, 400], "forward": {"rev-vdW-DF2_zero_point_change_to_the_top_eV": -0.13, "rev-vdW-DF2_prefactor_over_the_top_at_300_°C_per_s": "9.9e+11", "log10_rate_constant_per_s": {"rev-vdW-DF2": [6.1, 7.2, 7.9], "r²SCAN+rVV10": [6.2, 7.2, 8.0], "optB88-vdW": [5.2, 6.4, 7.2], "RPBE": [3.9, 5.3, 6.3], "range": [2.3, 1.9, 1.7], "range_without_RPBE": [1.0, 0.8, 0.8]}}, "backward": {"rev-vdW-DF2_zero_point_change_to_the_top_eV": -0.01, "rev-vdW-DF2_prefactor_over_the_top_at_300_°C_per_s": "7.6e+12", "log10_rate_constant_per_s": {"rev-vdW-DF2": [7.4, 8.4, 9.1], "r²SCAN+rVV10": [6.2, 7.4, 8.2], "optB88-vdW": [7.0, 8.1, 8.8], "RPBE": [7.1, 8.1, 8.9], "range": [1.2, 1.0, 0.9], "range_without_RPBE": [1.2, 1.0, 0.9]}}}, "in_rev-vdW-DF2": {"apart": {"CH3C*": "C to 3 Co", "CH2C*": "C to 3 Co; C to 1 Co", "H*": "H to 3 Co"}, "along_the_path": {"before": {"eV_against_the_top_on_the_structures_mesh": -0.66, "parting_C2–H4_Å": 1.1, "bonded": "C to 3 Co"}, "top": {"eV_against_the_top_on_the_structures_mesh": 0.0, "parting_C2–H4_Å": 1.57, "bonded": "C to 3 Co; C to 1 Co; H to 1 Co"}, "after": {"eV_against_the_top_on_the_structures_mesh": -0.41, "parting_C2–H4_Å": 2.52, "bonded": "C to 3 Co; C to 1 Co; H to 3 Co"}}, "at_the_top": {"bonds_to_the_slab_Å": {"C1–Co(s)": [1.85, 1.86, 1.9], "C2–Co(s)": [2.13], "H4–Co(s)": [1.56]}, "own_bonds_Å": {"C1–C2": 1.43, "C2–H3": 1.1, "C2–H5": 1.1}, "bader_charge_e": -0.55, "bader_charges_e": {"C1": -0.52, "C2": -0.08, "H3": 0.06, "H4": -0.07, "H5": 0.06}, "work_function_eV": {"clean": 5.21, "with_it": 4.72}, "d_band_centre_of_the_bonded_atoms_when_clean_eV": -1.39, "moment_of_the_cell_μB": {"clean": 106.89, "with_it": 104.52}, "largest_move_of_a_slab_atom_Å": 0.13, "wavenumbers_cm-1": "917i 166 263 327 429 432 530 855 979 1029 1207 1406 1726 2973 3044", "structure_Å": "C1 0.00 0.00 1.20; C2 0.00 1.04 2.18; H3 0.91 1.23 2.75; H4 0.00 2.42 1.41; H5 -0.92 1.23 2.75; Co(s) -1.28 -0.69 0.05; Co(s) 1.28 -0.69 0.05; Co(s) 0.00 1.55 0.11"}}, "run_times": ["a search for a fragment's poses with the learned potential PET-MAD (69 atoms): 198 s on 16 vCPUs (Intel Xeon).", "a search for a step's saddles with the learned potential PET-MAD (69 atoms): 824 s on 16 vCPUs (AMD EPYC).", "rev-vdW-DF2 search for a saddle and its ends in our DFT code, with the learned potential PET-MAD choosing the steps (69 atoms): 945 s on 16 vCPUs (AMD EPYC).", "rev-vdW-DF2 relaxation of a slab in our DFT code (64 atoms): 82 s on 16 vCPUs (Intel Xeon).", "rev-vdW-DF2 single point on a slab in our DFT code, with a search for lower electronic states, 3 runs (64 to 69 atoms): 120 to 294 s each on 16 vCPUs (AMD EPYC, Intel Xeon).", "r²SCAN+rVV10 single point on a slab in our DFT code, with a search for lower electronic states, 2 runs (64 to 69 atoms): 241 to 261 s each on 16 vCPUs (AMD EPYC).", "optB88-vdW single point on a slab in our DFT code, with a search for lower electronic states, 2 runs (64 to 69 atoms): 146 to 277 s each on 16 vCPUs (AMD EPYC, Intel Xeon).", "RPBE single point on a slab in our DFT code, with a search for lower electronic states, 2 runs (64 to 69 atoms): 99 to 124 s each on 16 vCPUs (AMD EPYC).", "searches for saddles and their ends with a learned potential, and not DFT (69 atoms): 27 s on one shared H100.", "rev-vdW-DF2 force constants of an adsorbate by finite differences in our DFT code (69 atoms): 737 s on 16 vCPUs (AMD EPYC)."]}